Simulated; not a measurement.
{"formula": "SrIr12B6", "space_group": "R-3m", "property": "Bader charges", "method": {"name": "r²SCAN, with Bader's analysis of the density", "program": "our DFT code", "known_error": "In our tests on over 100 crystals, our DFT code's and VASP's mean charges of an element differed by 0.01 e in the median, and by about 0.3 e at most, in perchlorates, where our DFT code's match a calculation with all the electrons."}, "notes": ["Sites are numbered by element in the order of the structure's list, and are given only where an element's atoms differ by 0.05 e or more.", "A Bader charge is not an oxidation state: in a salt it's usually smaller, and in an alloy it also counts how the atoms share the space.", "Our own script averages the atoms' charges, and gives any maximum of the density on a bond between two like atoms of a non-metal or metalloid to those atoms.", "Electrons between the atoms, as in an electride, count as an atom's unless the density has a maximum there.", "The values leave out spin–orbit coupling."], "values": {"mean_charges_e": {"Sr": 1.49, "Ir": -0.22, "B": 0.19}, "charges_of_unlike_sites_e": {"Ir1": -0.28, "Ir2": -0.15}, "mean_basin_volumes_Å3": {"Sr": 17.1, "Ir": 15.9, "B": 6.6}}, "structure": {"cell": {"a": 10.221, "c": 8.201}, "sites": [["Sr", "3a", 0, 0, 0], ["Ir", "18g", 0.3649, 0, 0.5], ["Ir", "18h", 0.0882, 0.9118, 0.3614], ["B", "18h", 0.1454, 0.8546, 0.6262]], "relaxed_in": "r²SCAN", "starting_structure": "a calculated one from the Alexandria database"}, "ground_state": {"method": "r²SCAN", "program": "our DFT code", "energy_above_hull_meV_per_atom": 45, "magnetic_order": "none"}, "run_times": {"this_property": ["Our DFT code, r²SCAN single point with Bader charges (19 atoms, 350 k-points): 26 s on 16 vCPUs (Intel Xeon)."]}}